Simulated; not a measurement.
{"pair": "Ru–Au", "atomic_numbers": [44, 79], "series": ["Short-range repulsion between Ru and another atom", "Short-range repulsion between Au and another atom"], "about": "The energy of two neutral atoms as they're pushed together, over that of the separate atoms in the same method. It sets how an ion scatters and slows in plasma etching, sputtering and implantation. Each value is that of the lowest electronic state found with the nuclei at rest. A real collision can be too fast to stay in that state, and can eject electrons, and in a solid the neighbours change the last few eV.", "method": "All-electron calculations in PySCF, spin-unrestricted, with scalar relativity (spin-free X2C), Gaussian nuclei, density fitting and no spin–orbit coupling. The basis is Dyall's uncontracted all-electron triple-zeta one, to which we added even-tempered diffuse functions, and d and f functions in its gaps. It has no counterpoise correction. Of the functionals, r²SCAN is the main one, and only ωB97M-V has a term for dispersion.", "search": "At each distance r²SCAN searched the spins and the numbers of filled σ, π, δ and φ orbitals, in the like double-zeta basis, with real orbitals and the symmetry C2v. It moved one electron at a time, tried the neighbouring distances' configurations and orbitals, and tried opposite spins on the two atoms. The other methods ranked up to twelve of its configurations within 2 eV of its lowest, in that basis. Its own lowest few and each of theirs were then run in the triple-zeta basis, where each method gives its lowest. They all start from r²SCAN's orbitals, so they can miss a state that it puts higher or lacks, as where Hartree–Fock would part the two spins further, or slide into another of the same symmetry. No solution's stability was tested, so one may be a saddle point, and too high. For each free atom, up to eight within 2 eV were run in every method. A d-block atom was also run from every high-spin filling of its s and d orbitals, and of their hybrids. Under about 100 eV, Hartree–Fock then made a like search of its own for the pair, and gives the lower of its two results. MP2 and CCSD(T) weren't run on that search's states.", "correlated_methods": "CCSD(T) is unrestricted MP2 in the triple-zeta basis, plus the difference between CCSD(T) and MP2 in the double-zeta one, without its highest empty orbitals. For the pair it's the lowest over the configurations that are lowest in r²SCAN, ωB97M-V or MP2. A run with an amplitude over 0.6 has broken down, and isn't counted, for the pair or for an atom. CCSD(T) also needs the same Hartree–Fock determinant in both bases. So under 100 eV it isn't given where a jump in the difference between their MP2 correlation energies suggests otherwise, as at about 0.2% of points. MP2 and CCSD(T) correlate the outer 19 of the 123 electrons, and are given only at distances where a gap still lies between those and the rest. In MP2 tests of four heavy pairs that freeze shallow shells, that raised the repulsion by up to 4% at 20 to 110 eV, and by up to 16% at a few eV.", "formulas": "ZBL, Kr–C and Molière aren't calculations of this pair. They're the general screened Coulomb formulas that simulators of sputtering and implantation use, with the last two on Firsov's screening length, as in SDTrimSP's manual (Mutzke et al., report IPP 2019-02).", "numerical_checks": "A sample of 89 pairs was searched again, about twice as widely. Atoms with open d shells are the hardest to search, and there is one such atom in 39 of those pairs, and two in 14. Of the sample's 1845 distances, the second search was over 0.05 eV lower at 5 (at worst by 0.08 eV, for Mg–La at 2.2 Å, or 4% of its energy of 2.11 eV), and the first at 4 (at worst by 0.12 eV, for Br–Zr at 2 Å, or 7.1% of its energy of -1.67 eV). At 24 test geometries of 12 pairs, a much finer grid, exact integrals on the same density, and dropping fewer nearly dependent functions each moved r²SCAN's repulsion by at most 0.004 eV, and at most 0.7%.", "lab_check": "This sort of pair hasn't been checked against measurements, which we have only for pairs of noble gases. Pairs of noble gases missed our check against 26 curves of 14 pairs, which were fitted to the scattering of fast beams between 1954 and 1974, and mostly come from one review (Leonas, Sov. Phys. Usp. 15, 266 (1973)). At the middles of those curves, from 0.4 to 78 eV, r²SCAN's closest approach is off by a mean 5.4% (the mark was 5%, the signed mean is +3.7% and the worst 13%), CCSD(T)'s by 5.4% and the ZBL formula's by 9.7%. In its changes between pairs, of a mean 0.61 Å, r²SCAN is off by 21% (the mark was a third), with the right sign in 219 of the 222 over 0.1 Å.", "free_atoms_in_r²SCAN": {"Ru": {"spin": 4, "highest_filled_level_eV": -4.29}, "Au": {"spin": 1, "highest_filled_level_eV": -6.33}}, "energies_eV": [{"distance_Å": 0.4, "r²SCAN": 7858.1, "LDA": 7836.3, "PBE0": 7852.8, "ωB97M-V": 7857.4, "Hartree–Fock": 7869.4, "MP2": 7866.4, "CCSD(T)": 7866.7, "ZBL": 8524.0, "Kr–C": 7470.4, "Molière": 9014.9}, {"distance_Å": 0.45, "r²SCAN": 5460.7, "LDA": 5444.0, "PBE0": 5457.0, "ωB97M-V": 5460.3, "Hartree–Fock": 5468.2, "ZBL": 6011.9, "Kr–C": 5204.9, "Molière": 6527.4}, {"distance_Å": 0.5, "r²SCAN": 3890.7, "LDA": 3876.9, "PBE0": 3887.8, "ωB97M-V": 3890.3, "Hartree–Fock": 3896.6, "ZBL": 4337.6, "Kr–C": 3708.7, "Molière": 4797.9}, {"distance_Å": 0.6, "r²SCAN": 2129.4, "LDA": 2119.0, "PBE0": 2127.7, "ωB97M-V": 2129.4, "Hartree–Fock": 2135.1, "ZBL": 2380.2, "Kr–C": 1985.5, "Molière": 2676.9}, {"distance_Å": 0.7, "r²SCAN": 1229.2, "LDA": 1221.2, "PBE0": 1228.1, "ωB97M-V": 1229.6, "Hartree–Fock": 1234.6, "ZBL": 1377.0, "Kr–C": 1121.0, "Molière": 1539.1}, {"distance_Å": 0.8, "r²SCAN": 719.3, "LDA": 713.3, "PBE0": 718.6, "ωB97M-V": 719.7, "Hartree–Fock": 723.6, "ZBL": 828.7, "Kr–C": 657.2, "Molière": 903.9}, {"distance_Å": 0.9, "r²SCAN": 428.5, "LDA": 424.0, "PBE0": 428.1, "ωB97M-V": 428.9, "Hartree–Fock": 431.7, "ZBL": 514.7, "Kr–C": 395.9, "Molière": 539.4}, {"distance_Å": 1.0, "r²SCAN": 261.2, "LDA": 257.7, "PBE0": 261.0, "ωB97M-V": 261.6, "Hartree–Fock": 264.1, "MP2": 262.5, "CCSD(T)": 262.9, "ZBL": 328.3, "Kr–C": 243.2, "Molière": 325.9}, {"distance_Å": 1.1, "r²SCAN": 162.5, "LDA": 159.4, "PBE0": 162.4, "ωB97M-V": 162.8, "Hartree–Fock": 165.5, "MP2": 163.3, "CCSD(T)": 163.9, "ZBL": 214.4, "Kr–C": 151.7, "Molière": 198.9}, {"distance_Å": 1.2, "r²SCAN": 102.8, "LDA": 99.83, "PBE0": 102.8, "ωB97M-V": 103.1, "Hartree–Fock": 106.2, "MP2": 103.2, "CCSD(T)": 104.0, "ZBL": 142.9, "Kr–C": 95.63, "Molière": 122.4}, {"distance_Å": 1.3, "r²SCAN": 65.62, "LDA": 62.74, "PBE0": 65.8, "ωB97M-V": 66.03, "Hartree–Fock": 69.94, "MP2": 65.77, "CCSD(T)": 66.86, "ZBL": 97.14, "Kr–C": 60.83, "Molière": 75.86}, {"distance_Å": 1.4, "r²SCAN": 41.55, "LDA": 38.91, "PBE0": 41.96, "ωB97M-V": 42.25, "Hartree–Fock": 46.61, "MP2": 41.55, "CCSD(T)": 42.76, "ZBL": 67.17, "Kr–C": 38.97, "Molière": 47.29}, {"distance_Å": 1.5, "r²SCAN": 26.01, "LDA": 23.57, "PBE0": 26.55, "ωB97M-V": 26.87, "Hartree–Fock": 31.23, "MP2": 26.06, "CCSD(T)": 27.16, "ZBL": 47.17, "Kr–C": 25.12, "Molière": 29.63}, {"distance_Å": 1.6, "r²SCAN": 15.99, "LDA": 13.72, "PBE0": 16.6, "ωB97M-V": 16.9, "Hartree–Fock": 21.24, "MP2": 16.09, "CCSD(T)": 17.06, "ZBL": 33.6, "Kr–C": 16.26, "Molière": 18.65}, {"distance_Å": 1.8, "r²SCAN": 5.207, "LDA": 3.264, "PBE0": 5.788, "ωB97M-V": 5.911, "Hartree–Fock": 8.919, "MP2": 5.318, "CCSD(T)": 6.018, "ZBL": 17.66, "Kr–C": 6.904, "Molière": 7.473}, {"distance_Å": 2.0, "r²SCAN": 0.201, "LDA": -1.092, "PBE0": 0.793, "ωB97M-V": 0.918, "Hartree–Fock": 3.309, "MP2": 0.484, "CCSD(T)": 0.873, "ZBL": 9.651, "Kr–C": 2.968, "Molière": 3.031}, {"distance_Å": 2.2, "r²SCAN": -1.765, "LDA": -2.803, "PBE0": -1.288, "ωB97M-V": -1.265, "Hartree–Fock": 0.84, "MP2": -1.572, "CCSD(T)": -1.316, "ZBL": 5.428, "Kr–C": 1.289, "Molière": 1.242}, {"distance_Å": 2.4, "r²SCAN": -2.35, "LDA": -3.188, "PBE0": -1.974, "ωB97M-V": -2.025, "Hartree–Fock": -0.204, "MP2": -2.233, "CCSD(T)": -2.066, "ZBL": 3.119, "Kr–C": 0.565, "Molière": 0.513}], "closest_approach": {"about": "The turning point of a head-on collision with that energy in the centre-of-mass frame, by interpolating each method's energies.", "values": [{"energy_eV": 1, "distance_Å": {"r²SCAN": 1.952, "LDA": 1.882, "PBE0": 1.987, "ωB97M-V": 1.995, "Hartree–Fock": 2.181, "MP2": 1.968, "CCSD(T)": 1.992, "ZBL": 2.828, "Kr–C": 2.261, "Molière": 2.249}, "formulas'_errors_in_%_of_r²SCAN's_distance": {"ZBL": 44.9, "Kr–C": 15.8, "Molière": 15.2}, "of_the_methods_but_Hartree–Fock": {"spread_in_%_of_r²SCAN's_distance": 5.8, "against_ZBL": "all stop the atoms closer together"}}, {"energy_eV": 3, "distance_Å": {"r²SCAN": 1.868, "LDA": 1.808, "PBE0": 1.891, "ωB97M-V": 1.896, "Hartree–Fock": 2.018, "MP2": 1.876, "CCSD(T)": 1.897, "ZBL": 2.414, "Kr–C": 1.997, "Molière": 2.002}, "formulas'_errors_in_%_of_r²SCAN's_distance": {"ZBL": 29.2, "Kr–C": 6.9, "Molière": 7.2}, "of_the_methods_but_Hartree–Fock": {"spread_in_%_of_r²SCAN's_distance": 4.7, "against_ZBL": "all stop the atoms closer together"}}, {"energy_eV": 10, "distance_Å": {"r²SCAN": 1.691, "LDA": 1.653, "PBE0": 1.702, "ωB97M-V": 1.706, "Hartree–Fock": 1.775, "MP2": 1.692, "CCSD(T)": 1.709, "ZBL": 1.988, "Kr–C": 1.713, "Molière": 1.736}, "formulas'_errors_in_%_of_r²SCAN's_distance": {"ZBL": 17.6, "Kr–C": 1.3, "Molière": 2.7}, "of_the_methods_but_Hartree–Fock": {"spread_in_%_of_r²SCAN's_distance": 3.3, "against_ZBL": "all stop the atoms closer together"}}, {"energy_eV": 30, "distance_Å": {"r²SCAN": 1.47, "LDA": 1.453, "PBE0": 1.473, "ωB97M-V": 1.476, "Hartree–Fock": 1.51, "MP2": 1.47, "CCSD(T)": 1.478, "ZBL": 1.634, "Kr–C": 1.459, "Molière": 1.497}, "formulas'_errors_in_%_of_r²SCAN's_distance": {"ZBL": 11.2, "Kr–C": -0.7, "Molière": 1.9}, "of_the_methods_but_Hartree–Fock": {"spread_in_%_of_r²SCAN's_distance": 1.7, "against_ZBL": "all stop the atoms closer together"}}, {"energy_eV": 100, "distance_Å": {"r²SCAN": 1.206, "LDA": 1.2, "PBE0": 1.206, "ωB97M-V": 1.207, "Hartree–Fock": 1.214, "MP2": 1.207, "CCSD(T)": 1.209, "ZBL": 1.292, "Kr–C": 1.19, "Molière": 1.242}, "formulas'_errors_in_%_of_r²SCAN's_distance": {"ZBL": 7.2, "Kr–C": -1.3, "Molière": 3.0}, "of_the_methods_but_Hartree–Fock": {"spread_in_%_of_r²SCAN's_distance": 0.8, "against_ZBL": "all stop the atoms closer together"}}, {"energy_eV": 300, "distance_Å": {"r²SCAN": 0.972, "LDA": 0.969, "PBE0": 0.971, "ωB97M-V": 0.972, "Hartree–Fock": 0.974, "ZBL": 1.021, "Kr–C": 0.957, "Molière": 1.017}, "formulas'_errors_in_%_of_r²SCAN's_distance": {"ZBL": 5.1, "Kr–C": -1.6, "Molière": 4.6}, "of_the_methods_but_Hartree–Fock": {"spread_in_%_of_r²SCAN's_distance": 0.3, "against_ZBL": "all stop the atoms closer together"}}, {"energy_eV": 1000, "distance_Å": {"r²SCAN": 0.738, "LDA": 0.737, "PBE0": 0.738, "ωB97M-V": 0.738, "Hartree–Fock": 0.739, "ZBL": 0.762, "Kr–C": 0.721, "Molière": 0.781}, "formulas'_errors_in_%_of_r²SCAN's_distance": {"ZBL": 3.3, "Kr–C": -2.3, "Molière": 5.8}, "of_the_methods_but_Hartree–Fock": {"spread_in_%_of_r²SCAN's_distance": 0.2, "against_ZBL": "all stop the atoms closer together"}}, {"energy_eV": 3000, "distance_Å": {"r²SCAN": 0.542, "LDA": 0.541, "PBE0": 0.541, "ωB97M-V": 0.542, "Hartree–Fock": 0.542, "ZBL": 0.56, "Kr–C": 0.533, "Molière": 0.58}, "formulas'_errors_in_%_of_r²SCAN's_distance": {"ZBL": 3.5, "Kr–C": -1.6, "Molière": 7.1}, "of_the_methods_but_Hartree–Fock": {"spread_in_%_of_r²SCAN's_distance": 0.1, "against_ZBL": "all stop the atoms closer together"}}]}, "momentum_transfer_cross_section": {"about": "The classical scattering integral of 1 − cos θ over the impact area, at that energy in the centre-of-mass frame, by our own quadrature. A calculated curve counts only where it's positive, so the pair's attraction is left out. The nuclear stopping is the energy that the moving atom loses to one at rest, integrated over the impact area, and so is that area times half its loss in a head-on collision. It's for the elements' mean masses, and leaves out electronic stopping.", "values": [{"energy_eV": 100, "area_Å²": {"r²SCAN": 5.2, "LDA": 5.14, "PBE0": 5.21, "ωB97M-V": 5.21, "Hartree–Fock": 5.32, "MP2": 5.2, "CCSD(T)": 5.23, "ZBL": 6.02, "Kr–C": 5.03, "Molière": 5.41}, "formulas'_errors_in_%_of_r²SCAN's_area": {"ZBL": 15.7, "Kr–C": -3.4, "Molière": 3.9}, "nuclear_stopping": {"Ru on Au": {"energy_in_the_laboratory_eV": 151, "eV_Å²": {"r²SCAN": 353.0, "ZBL": 409.0}}, "Au on Ru": {"energy_in_the_laboratory_eV": 295, "eV_Å²": {"r²SCAN": 688.0, "ZBL": 796.0}}}}, {"energy_eV": 300, "area_Å²": {"r²SCAN": 3.44, "LDA": 3.42, "PBE0": 3.44, "ωB97M-V": 3.44, "Hartree–Fock": 3.45, "ZBL": 3.82, "Kr–C": 3.33, "Molière": 3.71}, "formulas'_errors_in_%_of_r²SCAN's_area": {"ZBL": 11.1, "Kr–C": -3.2, "Molière": 7.8}, "nuclear_stopping": {"Ru on Au": {"energy_in_the_laboratory_eV": 454, "eV_Å²": {"r²SCAN": 700.0, "ZBL": 778.0}}, "Au on Ru": {"energy_in_the_laboratory_eV": 885, "eV_Å²": {"r²SCAN": 1360.0, "ZBL": 1520.0}}}}, {"energy_eV": 1000, "area_Å²": {"r²SCAN": 2.04, "LDA": 2.03, "PBE0": 2.04, "ωB97M-V": 2.04, "Hartree–Fock": 2.04, "ZBL": 2.19, "Kr–C": 1.96, "Molière": 2.27}, "formulas'_errors_in_%_of_r²SCAN's_area": {"ZBL": 7.4, "Kr–C": -4.1, "Molière": 11.1}, "nuclear_stopping": {"Ru on Au": {"energy_in_the_laboratory_eV": 1513, "eV_Å²": {"r²SCAN": 1380.0, "ZBL": 1490.0}}, "Au on Ru": {"energy_in_the_laboratory_eV": 2949, "eV_Å²": {"r²SCAN": 2700.0, "ZBL": 2900.0}}}}, {"energy_eV": 3000, "area_Å²": {"r²SCAN": 1.16, "LDA": 1.15, "PBE0": 1.15, "ωB97M-V": 1.16, "Hartree–Fock": 1.16, "ZBL": 1.23, "Kr–C": 1.11, "Molière": 1.31}, "formulas'_errors_in_%_of_r²SCAN's_area": {"ZBL": 6.3, "Kr–C": -4.2, "Molière": 13.7}, "nuclear_stopping": {"Ru on Au": {"energy_in_the_laboratory_eV": 4539, "eV_Å²": {"r²SCAN": 2350.0, "ZBL": 2500.0}}, "Au on Ru": {"energy_in_the_laboratory_eV": 8846, "eV_Å²": {"r²SCAN": 4580.0, "ZBL": 4870.0}}}}]}, "electronic_states": {"about": "In r²SCAN. The screening is the energy as a share of the bare nuclei's repulsion. The spin is the excess of electrons with one spin over those with the other, or 2S. Where S² is well over S(S + 1), the determinant mixes several spin states, and its spin needn't be the true ground state's. Other methods' spins are given where their lowest configuration's differs. A dipole is positive if the second atom's end is. The next configuration's energy is over the lowest's, and is given only where one that was run lies within 1 eV. It has to differ in its numbers of σ, π, δ or φ electrons, or of doubly filled orbitals.", "values": [{"distance_Å": 0.4, "screening": 0.0628, "electrons": "43 σ, 50 π, 24 δ, 6 φ", "spin": 5, "S²": 8.76, "highest_filled_level_eV": -4.13, "dipole_D": -0.22, "spin_in_other_methods": {"LDA": 3}, "next_configuration_eV": 0.16, "starts_tried": 25}, {"distance_Å": 0.45, "screening": 0.0491, "electrons": "43 σ, 51 π, 24 δ, 5 φ", "spin": 3, "S²": 4.25, "highest_filled_level_eV": -3.84, "dipole_D": -1.05, "next_configuration_eV": 0.42, "starts_tried": 20}, {"distance_Å": 0.5, "screening": 0.0389, "electrons": "43 σ, 52 π, 24 δ, 4 φ", "spin": 1, "S²": 0.75, "highest_filled_level_eV": -4.6, "dipole_D": -3.39, "next_configuration_eV": 0.57, "starts_tried": 14}, {"distance_Å": 0.6, "screening": 0.0255, "electrons": "43 σ, 52 π, 24 δ, 4 φ", "spin": 1, "S²": 0.76, "highest_filled_level_eV": -4.43, "dipole_D": -3.83, "spin_in_other_methods": {"Hartree–Fock": 3}, "next_configuration_eV": 0.04, "starts_tried": 19}, {"distance_Å": 0.7, "screening": 0.0172, "electrons": "45 σ, 50 π, 24 δ, 4 φ", "spin": 3, "S²": 3.76, "highest_filled_level_eV": -4.72, "dipole_D": -1.66, "spin_in_other_methods": {"LDA": 1}, "next_configuration_eV": 0.17, "starts_tried": 21}, {"distance_Å": 0.8, "screening": 0.0115, "electrons": "45 σ, 50 π, 24 δ, 4 φ", "spin": 3, "S²": 3.76, "highest_filled_level_eV": -4.67, "dipole_D": -1.13, "next_configuration_eV": 0.5, "starts_tried": 22}, {"distance_Å": 0.9, "screening": 0.0077, "electrons": "45 σ, 50 π, 24 δ, 4 φ", "spin": 3, "S²": 3.76, "highest_filled_level_eV": -4.76, "dipole_D": -0.85, "next_configuration_eV": 0.81, "starts_tried": 21}, {"distance_Å": 1.0, "screening": 0.00522, "electrons": "45 σ, 50 π, 24 δ, 4 φ", "spin": 3, "S²": 3.76, "highest_filled_level_eV": -4.9, "dipole_D": -0.74, "starts_tried": 16}, {"distance_Å": 1.1, "screening": 0.00357, "electrons": "45 σ, 50 π, 24 δ, 4 φ", "spin": 3, "S²": 3.76, "highest_filled_level_eV": -5.07, "dipole_D": -0.84, "starts_tried": 14}, {"distance_Å": 1.2, "screening": 0.00246, "electrons": "45 σ, 50 π, 24 δ, 4 φ", "spin": 3, "S²": 3.76, "highest_filled_level_eV": -4.95, "dipole_D": -1.42, "starts_tried": 14}, {"distance_Å": 1.3, "screening": 0.0017, "electrons": "45 σ, 50 π, 24 δ, 4 φ", "spin": 3, "S²": 3.76, "highest_filled_level_eV": -4.41, "dipole_D": -1.85, "next_configuration_eV": 0.84, "starts_tried": 18}, {"distance_Å": 1.4, "screening": 0.00116, "electrons": "45 σ, 50 π, 24 δ, 4 φ", "spin": 3, "S²": 3.76, "highest_filled_level_eV": -4.32, "dipole_D": -0.57, "next_configuration_eV": 0.94, "starts_tried": 18}, {"distance_Å": 1.5, "screening": 0.000779, "electrons": "45 σ, 50 π, 24 δ, 4 φ", "spin": 3, "S²": 3.76, "highest_filled_level_eV": -4.25, "dipole_D": 0.17, "next_configuration_eV": 0.97, "starts_tried": 20}, {"distance_Å": 1.6, "screening": 0.000511, "electrons": "45 σ, 50 π, 24 δ, 4 φ", "spin": 3, "S²": 3.76, "highest_filled_level_eV": -4.2, "dipole_D": 0.33, "next_configuration_eV": 0.69, "starts_tried": 20}, {"distance_Å": 1.8, "screening": 0.000187, "electrons": "45 σ, 51 π, 23 δ, 4 φ", "spin": 3, "S²": 3.79, "highest_filled_level_eV": -3.64, "dipole_D": -1.08, "spin_in_other_methods": {"Hartree–Fock": 5}, "next_configuration_eV": 0.07, "starts_tried": 22}, {"distance_Å": 2.0, "screening": 8.02e-06, "electrons": "45 σ, 51 π, 23 δ, 4 φ", "spin": 3, "S²": 3.78, "highest_filled_level_eV": -3.84, "dipole_D": -1.52, "spin_in_other_methods": {"Hartree–Fock": 5}, "next_configuration_eV": 0.17, "starts_tried": 26}, {"distance_Å": 2.2, "screening": -7.76e-05, "electrons": "45 σ, 51 π, 23 δ, 4 φ", "spin": 3, "S²": 3.78, "highest_filled_level_eV": -4.09, "dipole_D": -1.96, "spin_in_other_methods": {"Hartree–Fock": 5}, "next_configuration_eV": 0.13, "starts_tried": 25}, {"distance_Å": 2.4, "screening": -0.000113, "electrons": "45 σ, 51 π, 23 δ, 4 φ", "spin": 3, "S²": 3.78, "highest_filled_level_eV": -4.34, "dipole_D": -2.42, "next_configuration_eV": 0.1, "starts_tried": 24}]}, "convergence_with_the_basis": [{"distance_Å": 0.5, "r²SCAN_eV": {"double_zeta": 3924.5, "triple_zeta": 3890.7, "quadruple_zeta": 3882.4}, "triple_over_quadruple_in_%": 0.2}, {"distance_Å": 1.0, "r²SCAN_eV": {"double_zeta": 266.0, "triple_zeta": 261.2, "quadruple_zeta": 258.9}, "triple_over_quadruple_in_%": 0.9}, {"distance_Å": 1.5, "r²SCAN_eV": {"double_zeta": 26.96, "triple_zeta": 26.01, "quadruple_zeta": 25.89}, "triple_over_quadruple_in_%": 0.5}, {"distance_Å": 1.8, "r²SCAN_eV": {"double_zeta": 5.449, "triple_zeta": 5.207, "quadruple_zeta": 5.187}, "triple_over_quadruple_in_%": 0.4}], "against_VASP": {"about": "How close VASP's PAW files can come. These are other runs than those above: r²SCAN without spin and with Fermi smearing of 0.3 eV, for the pair and its atoms, so that both codes treat spin and occupations alike. The values are free energies. VASP had its PBE-made files, a cubic box of 11 Å and the stated cutoff. Its error is against PySCF with all electrons, and includes those of its frozen cores, its overlapping spheres, its cutoff and its box, and that of PySCF's basis. The box's reached 3.5% in tests with Cs, at 3 eV. VASP's error is given as a percentage only where the all-electron repulsion is over 3 eV. A null is a run that didn't converge or finish, as VASP's may not where its spheres overlap far.", "values": [{"distance_Å": 1.1, "all_electrons_eV": 161.6, "VASP_eV": {"Ru and Au at 400 eV": 52.26, "Ru_pv and Au at 400 eV": 100.6, "Ru_sv_GW and Au_sv_GW at 900 eV": 182.8}, "error_in_%": {"Ru and Au at 400 eV": -67.7, "Ru_pv and Au at 400 eV": -37.7, "Ru_sv_GW and Au_sv_GW at 900 eV": 13.2}}, {"distance_Å": 1.2, "all_electrons_eV": 101.7, "VASP_eV": {"Ru and Au at 400 eV": 34.49, "Ru_pv and Au at 400 eV": 66.64, "Ru_sv_GW and Au_sv_GW at 900 eV": 113.8}, "error_in_%": {"Ru and Au at 400 eV": -66.1, "Ru_pv and Au at 400 eV": -34.4, "Ru_sv_GW and Au_sv_GW at 900 eV": 12.0}}, {"distance_Å": 1.3, "all_electrons_eV": 64.25, "VASP_eV": {"Ru and Au at 400 eV": 23.94, "Ru_pv and Au at 400 eV": 44.97, "Ru_sv_GW and Au_sv_GW at 900 eV": 70.94}, "error_in_%": {"Ru and Au at 400 eV": -62.7, "Ru_pv and Au at 400 eV": -30.0, "Ru_sv_GW and Au_sv_GW at 900 eV": 10.4}}, {"distance_Å": 1.4, "all_electrons_eV": 40.28, "VASP_eV": {"Ru and Au at 400 eV": 17.18, "Ru_pv and Au at 400 eV": 30.44, "Ru_sv_GW and Au_sv_GW at 900 eV": 43.63}, "error_in_%": {"Ru and Au at 400 eV": -57.3, "Ru_pv and Au at 400 eV": -24.4, "Ru_sv_GW and Au_sv_GW at 900 eV": 8.3}}, {"distance_Å": 1.5, "all_electrons_eV": 24.78, "VASP_eV": {"Ru and Au at 400 eV": 12.34, "Ru_pv and Au at 400 eV": 20.32, "Ru_sv_GW and Au_sv_GW at 900 eV": 26.25}, "error_in_%": {"Ru and Au at 400 eV": -50.2, "Ru_pv and Au at 400 eV": -18.0, "Ru_sv_GW and Au_sv_GW at 900 eV": 5.9}}, {"distance_Å": 1.6, "all_electrons_eV": 14.72, "VASP_eV": {"Ru and Au at 400 eV": 8.503, "Ru_pv and Au at 400 eV": 13.08, "Ru_sv_GW and Au_sv_GW at 900 eV": 15.34}, "error_in_%": {"Ru and Au at 400 eV": -42.2, "Ru_pv and Au at 400 eV": -11.1, "Ru_sv_GW and Au_sv_GW at 900 eV": 4.2}}, {"distance_Å": 1.8, "all_electrons_eV": 3.835, "VASP_eV": {"Ru and Au at 400 eV": 2.623, "Ru_pv and Au at 400 eV": 3.861, "Ru_sv_GW and Au_sv_GW at 900 eV": 3.986}, "error_in_%": {"Ru and Au at 400 eV": -31.6, "Ru_pv and Au at 400 eV": 0.7, "Ru_sv_GW and Au_sv_GW at 900 eV": 3.9}}, {"distance_Å": 2.0, "all_electrons_eV": -0.756, "VASP_eV": {"Ru and Au at 400 eV": -0.943, "Ru_pv and Au at 400 eV": -0.683, "Ru_sv_GW and Au_sv_GW at 900 eV": -0.702}}, {"distance_Å": 2.2, "all_electrons_eV": -2.476, "VASP_eV": {"Ru and Au at 400 eV": -2.495, "Ru_pv and Au at 400 eV": -2.447, "Ru_sv_GW and Au_sv_GW at 900 eV": -2.442}}, {"distance_Å": 2.4, "all_electrons_eV": -2.887, "VASP_eV": {"Ru and Au at 400 eV": -2.887, "Ru_pv and Au at 400 eV": -2.872, "Ru_sv_GW and Au_sv_GW at 900 eV": -2.858}}]}, "run_times": ["a free atom's levels in PySCF, in r²SCAN and then Hartree–Fock, to choose its frozen core, 2 runs (1 atoms): 28 to 31 s each on 16 vCPUs (AMD EPYC).", "all-electron runs of a free atom in PySCF: a search of its configurations in r²SCAN, and then LDA, PBE0, ωB97M-V, Hartree–Fock, MP2 and CCSD(T), 2 runs (1 atoms): 133 to 216 s each on 16 vCPUs (AMD EPYC).", "all-electron runs of the pair at each distance in PySCF: a search of its configurations in r²SCAN, and then LDA, PBE0, ωB97M-V, Hartree–Fock, MP2 and CCSD(T) (2 atoms): 8,404 s on 32 vCPUs (Intel Xeon).", "a search of the pair's configurations, in all-electron Hartree–Fock in PySCF (2 atoms): 6,056 s on 32 vCPUs (AMD EPYC).", "all-electron runs of a free atom in PySCF, from each high-spin filling of its s and d orbitals: r²SCAN, LDA, PBE0, ωB97M-V, Hartree–Fock, MP2 and CCSD(T), 2 runs (1 atoms): 109 to 337 s each on 16 vCPUs (AMD EPYC, Intel Xeon).", "all-electron r²SCAN single points without spin in PySCF, of the pair and its atoms (2 atoms): 359 s on 16 vCPUs (AMD EPYC)."]}